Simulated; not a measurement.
{"series": "the step H in the O vacancy → the vacancy + H on a nearby anion, in a cell of charge +1, at the O vacancy of amorphous HfO₂ in a stack of amorphous HfO₂ on amorphous InGaZn₄O₇, by its depth at interface 2, amorphous InGaZn₄O₇ over amorphous HfO₂", "what_changes": "its depth, and with it the local bonds and strain, which differ from site to site", "about": "These values are gathered from the members' own records, and the series may have further members that aren't given here. A pair of members is compared in the methods that have both. The methods disagree on it if two put it in opposite orders, each by more than any stated margin, and it's otherwise too close to tell if one is within that margin. Signs are counted likewise. A percentage is null where the mean size is within the margin. Agreement between methods doesn't show that they're right.", "quantities": [{"quantity": "the barrier from the start, in eV", "methods_and_checks": ["Plane-wave PAW DFT, with waves that fade out about a cutoff of 510 eV and end at 561, the one k-point (¼, ¼, ¼) and 0.01 eV of Gaussian smearing. A learned potential proposed each route, and r²SCAN and HSE06 each relaxed its ends and its elastic band, unless a member's note says otherwise. The other hybrids are single points on HSE06's path, and the other functionals on r²SCAN's. Each member has its own lowest route, so the partner atoms can differ, as well as what the series changes. A route has a start and an end. Each is this route's own local minimum, with the reactants or the products side by side, and their lowest form can lie well under it. Against 10 measured activation energies of H₂'s reaction with dangling bonds and of the H's loss, with zero-point terms, HSE06 was 0.35 eV off on average (16% of their size). That missed our marks, but beat predicting no change between like cases. The others' mean misses were: HISS 0.36 eV (17%), r²SCAN 0.39 eV (18%). At the Si and Ge of a channel, its barriers counted from H₂ in the gas were on average 0.33 eV too low (21%), and its energies to free an H atom 0.48 eV too high (18%). Some of the measured barriers count from H₂ dissolved in the oxide, which could move that first error by 0.1 eV (6%) either way. Those are all in Si, SiGe, SiC or SiO₂, and no other material's, passivant's or step's energy was checked."], "members": [{"member": "at a depth of -0.1 Å (O188, which was bonded to two Hf and one Zn)", "note": "The two paths differ in whether Zn60–O223 and Zn60–O74 change, so some of the functionals' spread may come from that.", "r²SCAN": 2.02}, {"member": "at a depth of 5.5 Å (O72, which was bonded to four Hf)", "note": "In HSE06 O135 has left its own site at the end, and lies 0.8 Å from the vacancy's. So the vacancy has moved, and the energies that use the end include that move. In HSE06 and r²SCAN an atom over 5 Å away moves by over 0.4 Å between the ends, so the energies may include a change in the stack itself. The two paths differ in whether Zn60–O223 and Zn60–O74 change, so some of the functionals' spread may come from that.", "HSE06": 2.65, "HISS": 2.78}]}]}